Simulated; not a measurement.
{"formula": "La2CuGe3", "space_group": "Pmm2", "property": "magnetic ground state among collinear orders", "method": {"name": "r²SCAN", "program": "dft", "known_error": "On metals with no moment on V to Ni or in an f shell in our tests, it told rightly whether a magnet has a net moment or is an antiferromagnet in 4 of 7, gave moments to 7 of 18 that have no magnetic order, and made weak magnets' moments several times too large. Its competing phases and elements may have used any of our builds. Put on one zero, their energies agreed within 0.13 meV per atom in nine of ten, but about one magnetic run in fifty ended in another state."}, "notes": ["The moments are spins alone, and a site's is that within a sphere whose radius is about 0.4 of its atom's shortest bond.", "A label such as La1 counts that element's sites, in the structure's order."], "caution": "Some of these results are doubtful; see the notes after them.", "values": {"magnetic_order": "ferromagnetic", "kind_of_order_is_decided_in_this_method": false, "net_moment_μB_per_formula_unit": 0.43, "magnetisation_T": 0.037, "site_moments_μB": {"La1": 0.06, "La2": 0.07}, "spin_polarisation_at_fermi_level_percent": -3, "list_of_orders": [{"order": "parallel spins", "energy_meV_per_magnetic_atom": 0}, {"order": "no moments", "energy_meV_per_magnetic_atom": 4.5}]}, "structure": {"cell": {"a": 4.274, "b": 4.405, "c": 7.23}, "sites": [["La", "1a", 0, 0, 0], ["La", "1c", 0.5, 0, 0.4924], ["Cu", "1b", 0, 0.5, 0.6711], ["Ge", "1b", 0, 0.5, 0.3427], ["Ge", "1d", 0.5, 0.5, 0.1589], ["Ge", "1d", 0.5, 0.5, 0.814]], "relaxed_in": "r²SCAN", "starting_structure": "a calculated one from the Alexandria database"}, "ground_state": {"method": "r²SCAN", "program": "dft", "energy_above_hull_meV_per_atom": 35}, "notes_on_the_results": {"notes": ["By their coarse meshes of k-points, the list's energies can be several meV off.", "The polarisation is averaged over about 0.1 eV, and is negative since it favours the minority spin.", "The crystal lies 35 meV per atom above another structure of this formula, one from Alexandria in space group Fmmm.", "The magnetic order is undecided, since a rougher run with opposed spins, which are slight within the atomic spheres, ended near or below parallel spins and wasn't followed up. The values are for the lowest of the other states. DFT often gives a metal weak moments that the real one lacks, so this one's may not be real.", "No state is clearly lower than this one, of those found from seven collinear starts. The list's distances and energies, per La, are from rougher runs with fewer k-points, on the structure relaxed from parallel spins. With the two compared states relaxed and with the full k-points, the best other state lies 5.8 meV per La higher. Most of the moment lies outside the spheres of the atoms that count as magnetic, so these energies aren't couplings between those atoms' spins. One rougher run, whose opposed spins are slight within the atomic spheres, ended 1.1 meV per La below parallel spins, and isn't counted among the other states. So parallel spins may lead by less or not at all."]}}